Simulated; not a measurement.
{"formula": "TlHoS2", "space_group": "R-3m", "property": "phonon spectrum", "method": {"name": "harmonic phonons by finite displacements in r²SCAN+rVV10", "program": "Our DFT code for the forces and phonopy 4.13 for the interpolation, with our own scripts for the force constants and sums", "known_error": "In our tests of r²SCAN on insulators without moments, the highest optical frequency at Γ, without any longitudinal shift, was typically 1.3% from the measured one (91 crystals) and the entropy at 298 K 1.2% (62), with nine in ten within about 6 and 4%, but one soft polar mode was 30% too low."}, "notes": ["The force constants are from frozen waves at 8 distinct wavevectors, on a superlattice that is at least 15 Å across.", "The LO–TO splitting is from Born charges and ε∞ found by perturbation theory in our DFT code with r²SCAN.", "The optical frequencies at Γ are without the shift of the longitudinal modes.", "The sums over the modes are given whether or not the crystal survives to each temperature, and leave out anharmonicity and thermal expansion.", "The sums also lack the part of the 4f electrons that are held in the core.", "An instability between the calculated wavevectors could be missed, as could a weak one to a uniform strain.", "The Debye temperature is that of a Debye spectrum with the same mean frequency, and can lie far from the usual one, which rests on the sound waves.", "The dispersion's lines are in the reciprocal axes of the conventional cell, and run from Γ up to the wave that doubles the primitive cell. A point with * is interpolated, which is least sure for the lowest branches, and can make a real mode imaginary. At ζ = 0 the longitudinal modes have their shift for that direction.", "Wavevectors q are in the reciprocal axes of the conventional cell.", "The vibrations are calculated without spin–orbit coupling, which can shift them with such heavy atoms.", "Our tests of these vibrations against measurement had no crystal with a partly filled 4f shell in the core.", "The remaining notes are on the crystal's structure and ground state.", "Ho is calculated as trivalent, with its 4f electrons held in the core, so their moment and levels are left out. Its PAW file is pslibrary's, regenerated with an added f projector that was set by agreement with VASP.", "The gap in r²SCAN+rVV10 is typically 20 to 30% too narrow, by our tests.", "With spin–orbit coupling a gap in r²SCAN+rVV10 is usually too narrow, so it needn't be nearer the real one than the gap without.", "The ground state's values with spin–orbit coupling are our DFT code's without it, plus the changes that VASP finds in r²SCAN, since our DFT code can't add it with our PAW files that hold 4f electrons in the core."], "caution": "The crystal's structure or ground state is in some doubt; see the notes after the results.", "structure": {"cell": {"a": 3.963, "c": 22.383}, "sites": [["Tl", "3a", 0, 0, 0], ["Ho", "3b", 0, 0, 0.5], ["S", "6c", 0, 0, 0.233]], "relaxed_in": "r²SCAN+rVV10", "starting_structure": "a calculated one from the Materials Project"}, "values": {"has_imaginary_modes": false, "highest_frequency_cm-1": 293, "optical_frequencies_at_gamma_cm-1": [45, 45, 75, 180, 180, 215, 222, 222, 281], "highest_longitudinal_frequency_at_gamma_cm-1": 293, "frequencies_at_zone_boundary_cm-1": {"q = (0, 0, 3/2)": [32, 32, 41, 41, 75, 75, 186, 186, 217, 217, 282, 291], "q = (0, 1/2, 1)": [35, 38, 49, 78, 82, 142, 198, 199, 217, 225, 230, 283], "q = (1/2, 0, 1/2)": [37, 39, 57, 78, 83, 139, 191, 206, 209, 231, 246, 276]}, "dispersion_cm-1": {"(ζ, 0, 0)": {"ζ = 0": [0, 0, 0, 45, 48, 75, 180, 215, 222, 222, 281, 284], "ζ = 3/8*": [38, 38, 53, 78, 80, 129, 202, 203, 212, 231, 240, 282], "ζ = 3/4": [31, 34, 45, 63, 76, 102, 190, 196, 220, 224, 252, 281], "ζ = 9/8*": [33, 33, 49, 50, 66, 80, 189, 202, 216, 218, 274, 284], "ζ = 3/2": [35, 38, 49, 78, 82, 142, 198, 199, 217, 225, 230, 283]}, "(ζ, ζ, 0)": {"ζ = 0": [0, 0, 0, 45, 48, 75, 180, 215, 222, 222, 281, 284], "ζ = 1/6*": [34, 38, 49, 75, 82, 108, 199, 206, 219, 230, 243, 284], "ζ = 1/4": [35, 43, 51, 75, 100, 130, 196, 215, 215, 231, 234, 276], "ζ = 1/3*": [34, 50, 50, 76, 123, 123, 199, 209, 215, 235, 243, 272], "ζ = 1/2": [35, 38, 49, 78, 82, 142, 198, 199, 217, 225, 230, 283]}, "(0, 0, ζ)": {"ζ = 0": [0, 0, 0, 45, 45, 108, 180, 180, 222, 222, 281, 293], "ζ = 3/8*": [12, 12, 20, 44, 44, 106, 181, 181, 222, 222, 281, 293], "ζ = 3/4*": [22, 22, 40, 43, 43, 99, 183, 183, 220, 220, 282, 292], "ζ = 9/8*": [29, 29, 42, 42, 58, 89, 185, 185, 218, 218, 282, 291], "ζ = 3/2": [32, 32, 41, 41, 75, 75, 186, 186, 217, 217, 282, 291]}}, "density_of_states": {"bin_width_cm-1": 20, "percent_of_modes": [0, 14, 13, 9, 6, 3, 5, 0, 0, 8, 16, 11, 5, 5, 4]}, "mean_frequency_cm-1": 147, "mean_frequency_by_element_cm-1": {"Tl": 44, "Ho": 107, "S": 219}, "debye_temperature_of_the_mean_frequency_K": 282, "widest_gap_cm-1": 38, "branch_groups": [{"branches": 6, "range_cm-1": [0, 142], "kinetic_energy_percent": {"Tl": 50, "Ho": 43}}, {"branches": 6, "range_cm-1": [180, 293], "kinetic_energy_percent": {"S": 93}}], "zero_point_energy_meV_per_atom": 27.4, "vibrational_free_energy_meV_per_atom": {"50 K": 26, "100 K": 19, "200 K": -6, "298 K": -43, "600 K": -197, "1000 K": -462}, "vibrational_entropy_J_per_K_mol_atoms": {"50 K": 7.9, "100 K": 17.2, "200 K": 30.9, "298 K": 40.1, "600 K": 57.0, "1000 K": 69.7}, "isochoric_heat_capacity_J_per_K_mol_atoms": {"50 K": 10.1, "100 K": 16.9, "200 K": 22.2, "298 K": 23.6, "600 K": 24.6, "1000 K": 24.8}, "isochoric_specific_heat_at_298_K_J_per_g_K": 0.218, "mean_on_site_force_constant_N_per_m": {"Tl": 27, "Ho": 137, "S": 95}, "rms_displacement_along_one_axis_at_298_K_Å": {"Tl": 0.147, "Ho": 0.087, "S": 0.093}, "rms_displacement_along_one_axis_at_0_K_Å": {"Tl": 0.045, "Ho": 0.034, "S": 0.052}, "rms_displacement_by_axis_at_298_K_Å": {"Tl": {"c": 0.156, "perpendicular to c": 0.143}, "Ho": {"c": 0.098, "perpendicular to c": 0.081}, "S": {"c": 0.095, "perpendicular to c": 0.092}}}, "ground_state": {"method": "r²SCAN+rVV10", "program": "our DFT code", "energy_above_hull_meV_per_atom": 0, "magnetic_order_without_4f_moments": "none"}, "notes_on_the_results": {"notes": ["The zone's boundary is listed only where a wave doubles the cell. The softest mode there has 100% of its kinetic energy on Tl, and moves the atoms mostly perpendicular to c. Tl moves furthest.", "The remaining notes are on the crystal's structure and ground state.", "The ground state's band edges weren't searched for again with spin–orbit coupling, so its gap with that may be too wide."]}, "run_times": {"this_property": ["Our DFT code, r²SCAN+rVV10 single point, 19 runs: from 7 s (4 atoms, 256 k-points) to 31 s (8 atoms, 128 k-points) on 4 vCPUs (AMD EPYC), summing to 7.2 min.", "Our DFT code, r²SCAN+rVV10 single point, 15 runs (16 atoms, 64 k-points): 14 to 22 s each on 16 vCPUs (AMD EPYC), summing to 4.4 min.", "Our DFT code, r²SCAN DFPT permittivity and Born charges with their ground state (4 atoms, 196 k-points, 256-point k-mesh for the field's response in a reduced basis, 2,160-point k-mesh for the sum of the electric susceptibility): 2.9 min on 4 vCPUs (AMD EPYC).", "phonopy, phonon spectrum and thermal properties from given force constants (4 atoms): 2 s on 4 vCPUs (AMD EPYC).", "phonopy, phonon density of states from given force constants (4 atoms): 2 s on 4 vCPUs (AMD EPYC).", "phonopy, phonon dispersion from given force constants (4 atoms): 2 s on 4 vCPUs (AMD EPYC).", "Together these used 1.8 vCPU-hours."]}}